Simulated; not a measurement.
{"formula": "NiCu5Al2", "space_group": "Pbam", "property": "optical response and colour of a metal", "method": {"name": "r²SCAN", "program": "dft", "known_error": "In our tests on 21 metals, its reflectance near 633 nm missed the measured one by 4 percentage points in the median, but by 19 to 28 in copper, TiN and AuAl₂, and in an earlier test by 38 in VN."}, "notes": ["The spectrum is that of independent particles, without local fields or spin–orbit coupling. The free electrons' damping isn't calculated, but taken as 0.1 eV. The transitions between bands are smeared by 0.1 eV, and their lifetimes, which would smooth peaks and dips, are left out.", "A reflectance is a flat surface's at normal incidence, and the colour is that of its mirror reflection in daylight. They and ε are means over polarisations. The film is free-standing and has that mean ε, and the sunlight is AM1.5G. The sphere is far smaller than the wavelength, and a value for a range is a mean over photon energy. The dip is the lowest clear local minimum from 390 to 750 nm, and its place is only rough.", "r²SCAN puts the filled d bands of Cu too high, so any transitions from them begin too low, in a true metal by some tenths of an eV.", "The lowest plasmon is taken as the first energy at which ε₁ rises through zero with an ε₂ under 2, or under 5 if that zero is sharp. The strongest peak of energy loss can lie far higher. Over 8 eV ε₁ often grazes zero, so the plasmon can be many eV wide, and another zero could have counted. Its energy hasn't been tested against measurement."], "values": {"unscreened_plasma_energy_of_free_electrons_eV": 6.74, "least_unscreened_plasma_energy_over_polarisations_eV": 6.39, "polarisation_of_plasmon_and_onset": "none, as they are those of the mean ε", "lowest_plasmon_eV": 17.9, "interband_onset_eV": null, "reflectance_percent": {"450 nm": 49, "550 nm": 56, "633 nm": 67, "650 nm": 69}, "permittivity_at_633_nm": {"ε1": -9.6, "ε2": 10}, "dip_in_reflectance": {"wavelength_nm": 480, "reflectance_percent": 46}, "interband_ε2": {"0.5 eV": 69, "0.75 eV": 29, "1 eV": 14, "1.25 eV": 10, "1.5 eV": 9.8, "2 eV": 9.5, "3 eV": 11, "5 eV": 7.3}, "plasmonic_quality_−ε1/ε2_at_633_nm": 0.94, "colour_CIELAB": {"L*": 80, "a*": 7, "b*": 9, "C*": 11}, "sunlight_absorbed_by_an_opaque_piece_percent": 28, "daylight_through_a_10_nm_film_percent": 39, "width_of_hyperbolic_range_eV": 0.0, "absorption_of_a_small_sphere_in_water_um2_per_um3": {"400 to 700 nm": 23, "700 to 1350 nm": 3.6}, "mean_interband_ε2_from_800_to_2500_nm": 21}, "structure": {"cell": {"a": 5.122, "b": 10.258, "c": 3.61}, "sites": [["Ni", "2a", 0, 0, 0], ["Cu", "2c", 0, 0.5, 0], ["Cu", "4g", 0.0148, 0.2509, 0], ["Cu", "4h", 0.2386, 0.6278, 0.5], ["Al", "4h", 0.2311, 0.8805, 0.5]], "relaxed_in": "r²SCAN", "starting_structure": "a calculated one from the Alexandria database"}, "ground_state": {"method": "r²SCAN", "program": "dft", "energy_above_hull_meV_per_atom": 37, "magnetic_order": "none"}, "notes_on_the_results": {"notes": ["The free electrons' plasma energy is 6.74 eV (6.4 along a, 6.8 along b and 7.1 along c). With the transitions between bands, the lowest plasmon lies at 17.90 eV, where the mean ε₁ rises through zero and ε₂, with the free electrons' part, is 0.86.", "Up to 8 eV, the mean ε₂ of the transitions between bands has a local peak of 12 at 2.8 eV. It is already over 1 at 0.3 eV, the lowest energy that is looked at, so no onset is given. A clear window, in which it stays under 1 just above the plasmon, is looked for only where the plasmon lies under 5 eV.", "At 633 nm, depending on the polarisation, it reflects 66% along a, 64% along b and 72% along c, a contrast of 9 points by the unrounded values.", "Between 0.5 and 5 eV, a small sphere of it in water absorbs with its most prominent peak at 2.40 eV, where its cross-section for each volume is 28 μm² per μm³ and ε is −3.1 + 8.2i for the polarisation that absorbs most. By 5 eV that cross-section has risen further, to 64. The sphere's plasmon needs ε₁ near −3.5 and a small ε₂."]}, "run_times": {"this_property": ["r²SCAN single point with independent-particle optics (16 atoms, 288 k-points, 144-point k-mesh for the optics, 194 bands, k·p interpolation between the k-points): 3.9 min on 4 vCPUs (Intel Xeon)."]}}